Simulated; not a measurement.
{"formula": "PdPtCuGe", "space_group": "F-43m", "property": "plasma frequency and Fermi velocity", "method": {"name": "r²SCAN", "program": "The DFT code and BoltzTraP2 26.3.1", "known_error": "In our tests on 28 metals, its plasma frequencies missed the measured ones by 13% in the median and were mostly too high, most of all in the magnets Fe and FeSn, at 1.7 and 2.6 times the measured."}, "notes": ["BoltzTraP2 interpolated the bands from 120 irreducible k-points. The sums over the Fermi surface are at 300 K, without spin–orbit coupling. The plasma frequency is Drude's, unscreened. All electrons are taken to have one mean free path λ, which isn't calculated. Correlations that make electrons heavier are left out."], "values": {"plasma_frequency_eV": 7.12, "rms_fermi_velocity_1e5_m_per_s": 7.83, "resistivity_times_mean_free_path_1e-16_ohm_m2": 7.71}, "structure": {"cell": {"a": 6.077}, "sites": [["Pd", "4a", 0, 0, 0], ["Pt", "4b", 0.5, 0.5, 0.5], ["Cu", "4c", 0.25, 0.25, 0.25], ["Ge", "4d", 0.75, 0.75, 0.75]], "relaxed_in": "r²SCAN", "starting_structure": "a calculated one from the Alexandria database"}, "ground_state": {"method": "r²SCAN", "program": "dft", "energy_above_hull_meV_per_atom": 107, "magnetic_order": "none"}, "notes_on_the_results": {"notes": ["On their own k-mesh, these sums have 0.44 states per eV and atom at the Fermi level."]}, "run_times": {"this_property": ["r²SCAN single point with band energies, 3 runs (4 atoms, 9×9×9 k-mesh): from 6 s (bands at 56 k-points) to 17 s (bands at 320 k-points) on 4 vCPUs, summing to 31 s.", "BoltzTraP2, band interpolation and Boltzmann transport, 2 runs (4 atoms, 3 bands): 9 s (56 irreducible k-points) and 9 s (120 irreducible k-points) on 4 vCPUs (Intel Xeon).", "Together these used 3.3 vCPU-minutes."]}}